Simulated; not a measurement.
{"step": "CH3OH* → CH3* + OH*", "covered_by": "hfac*, 2 in the cell, or 1.3 a nm²", "abbreviations": {"hfac": "hexafluoroacetylacetonate, C5HO2F6"}, "face": "Ru(0001)", "about": "Part of a network of reactions for the thermal atomic layer deposition of Ru on itself. The slab was cut from the crystal at rev-vdW-DF2's lattice (a = 2.711, c = 4.276 Å), and is 6.4 Å thick, with its lowest 50% of atoms held. In rev-vdW-DF2's tests of this slab with Cl, CO and an adatom, a finer k-mesh than the energies' moved an energy of adsorption by up to 0.01 eV (0.5%), a wider cell (where the site was the same) by 0.01 eV (0.6%), and more held layers by 0.07 eV (3.3%), where the percentages are of those energies' mean size.", "method": "Plane-wave PAW DFT in our DFT code. rev-vdW-DF2 made the structures and vibrations, from starts that learned potentials proposed, and r²SCAN+rVV10, optB88-vdW and RPBE are single points on those structures. optB88-vdW is close kin to rev-vdW-DF2, so their agreement shows little. RPBE has no dispersion, so it binds large fragments too weakly, to the slab and to each other. A star marks what is adsorbed. Energies are electronic, with no zero-point energy unless they say so. PET-MAD ran with D3 dispersion. The slab is Ru100, with its lowest 50 atoms held, in a cell of 1.59 nm² by 25 Å, with a dipole correction. Its k-mesh is 2×2 shifted for structures and 3×3 shifted for energies, which are extrapolated from a Gaussian smearing of 0.2 eV. Each energy had a search for lower electronic states. rev-vdW-DF2's also tested for a magnet, and the other methods have spin only where it found one. In a bond or a structure the slab's atoms are marked (s) and the layer's (l), and z is from the slab's highest atom under the layer alone. Atoms count as bonded within 1.22 times the sum of their covalent radii plus 0.1 Å, and hollows of different stacking aren't told apart. Wavenumbers are with the slab held still, so by the reduced mass the stretch of a bond to one of its atoms is too low, by up to about half where that atom is much the lighter. The layer is held still too, so the stretch of a heavy atom's bond to one of its light atoms can be several times too low. The layer's copies are spectators, and whatever the equation names is added to them. Every structure has that same count, which stay whole on the slab but are arranged anew, and its energy is taken against the layer alone, as its own search arranged it, which needn't be the lowest way. What is added can squeeze the spectators into the rest of a small cell, which can cost more than on a wide face at this coverage. Only a metal atom that is added, bare or in a complex, may bond to spectators, and not if one of its ligands is their like. Any other bond to one counts as another species, and so as another step. Whether such a layer would form, or last at a process's temperature, isn't tested here. Each reactant and product is at its lowest found, in a cell of its own with the whole layer.", "the_layer_alone_in_rev-vdW-DF2": {"copies_by_their_bonds": {"C to 1 Ru (×2); C to 2 Ru; O to 2 Ru (×2)": 2}}, "search": "The learned potential PET-MAD began 18 scans and 40 guesses with the bonds half made, tried tops in 112 further arrangements of the spectators, and refined the lowest. DFT tried 2 of its lowest paths, and a lower one may exist. Moves between sites, of the spectators too, are taken to be faster than the step.", "known_errors": ["Against 15 barriers of small molecules on Ru, Rh, Ir and NiAl, derived from measurements (three are those of functionals that match molecular beams, one of them RPBE), the mean absolute error was 0.41 eV (46% of the mean size) in rev-vdW-DF2, 0.50 (55%) in r²SCAN+rVV10, 0.35 (39%) in optB88-vdW and 0.16 (18%) in RPBE. On average rev-vdW-DF2 put the 7 from the gas 0.56 eV (77%) too low, the 5 splittings on the surface 0.29 eV (31%) too low and the 3 recombinations 0.28 eV (22%) too high. In rev-vdW-DF2, 29 differences between them of over 0.2 eV (0.87 on average) were 58% off, and 86% had the right sign. So rev-vdW-DF2 missed our pass mark (0.2 eV and 25%, with differences under 50% off and 85% right in sign). RPBE met it. Trends between faces are barely tested. No measured case had a halogen, a precursor or a large ligand, or was on Mo or a silicide.", "That check is of clean faces. Among spectators only two values were checked, water's binding among O on Ru and CO's barrier to burning among O on Rh (with 0.44 of a layer, against the measured 0.5), and the mean absolute error was 0.18 eV (20% of the mean size) in rev-vdW-DF2, 0.33 (37%) in r²SCAN+rVV10, 0.18 (21%) in optB88-vdW and 0.27 (30%) in RPBE. These are too few for a pass.", "A lower arrangement may exist. A fragment that is no step's reactant has seldom had such a start.", "Of 161 random states and tops on covered faces, a search twice as long from another seed found one lower by over 0.1 eV for 29 (18%), by 1.12 eV at most, and only a higher one for 25. It found one for 1 of the 2 that had none.", "In 14 random cases with no spin in the narrower cells, VASP's r²SCAN+rVV10 gave the saddles' heights over their two ends within 0.008 eV of this program's on average (1.0% of their mean size), and 0.04 eV at worst."], "outcome": "The top is a saddle that was converged on DFT's forces, with a negative curvature along its mode. DFT relaxations from its two sides gave the structures before and after it. Those could stop at 0.05 eV/Å, so either may be a shelf and no true minimum.", "top_above_the_reactants_eV": {"covered": {"rev-vdW-DF2": 2.09, "r²SCAN+rVV10": 2.2, "optB88-vdW": 2.03, "RPBE": 2.04, "range": "0.17 eV, 8% of their mean size (0.17 eV without RPBE)"}, "clean": {"rev-vdW-DF2": 1.68, "r²SCAN+rVV10": 1.83, "optB88-vdW": 1.67, "RPBE": 1.82}}, "top_above_the_free_molecule_eV": {"covered": {"rev-vdW-DF2": 0.9, "r²SCAN+rVV10": 0.85, "optB88-vdW": 0.79, "RPBE": 1.71, "range": "0.92 eV, 87% of their mean size (0.11 eV without RPBE)", "signs": "agree"}, "clean": {"rev-vdW-DF2": 0.92, "r²SCAN+rVV10": 0.91, "optB88-vdW": 0.88, "RPBE": 1.7}}, "top_above_the_products_eV": {"covered": {"rev-vdW-DF2": 2.81, "r²SCAN+rVV10": 3.04, "optB88-vdW": 2.65, "RPBE": 2.54, "range": "0.50 eV, 18% of their mean size (0.39 eV without RPBE)"}, "clean": {"rev-vdW-DF2": 2.64, "r²SCAN+rVV10": 2.95, "optB88-vdW": 2.5, "RPBE": 2.38}}, "reaction_energy_eV": {"covered": {"rev-vdW-DF2": -0.72, "r²SCAN+rVV10": -0.84, "optB88-vdW": -0.63, "RPBE": -0.5, "range": "0.34 eV, 51% of their mean size (0.21 eV without RPBE)", "signs": "agree"}, "clean": {"rev-vdW-DF2": -0.96, "r²SCAN+rVV10": -1.12, "optB88-vdW": -0.83, "RPBE": -0.56}}, "rise_of_the_top_from_the_clean_face_eV": {"rev-vdW-DF2": -0.02, "r²SCAN+rVV10": -0.06, "optB88-vdW": -0.1, "RPBE": 0.01, "range": "0.11 eV, of values near zero (0.08 eV without RPBE)", "signs": "too near zero to tell"}, "rates": {"about": "By transition-state theory, at kT/h over the highest in free energy of the top and the two sides, with no tunnelling, diffusion or count of equivalent paths. Where two fragments meet, a constant is per site, and is to be multiplied by both coverages. The adsorbate's atoms vibrate harmonically on a rigid slab, with imaginary modes and those under 50 cm⁻¹ raised to that, which understates the entropy of what is loosely bound. They leave out the layer's own vibrations and the entropy of its arrangements.", "°C": [200, 300, 400], "forward": {"rev-vdW-DF2_zero_point_change_to_the_top_eV": -0.17, "rev-vdW-DF2_prefactor_over_the_top_at_300_°C_per_s": "2.5e+13", "log10_rate_constant_per_s": {"rev-vdW-DF2": [-7.2, -3.5, -0.9], "r²SCAN+rVV10": [-8.4, -4.5, -1.7], "optB88-vdW": [-6.6, -3.0, -0.4], "RPBE": [-6.7, -3.0, -0.5], "range": [1.8, 1.5, 1.3], "range_without_RPBE": [1.8, 1.5, 1.3]}}, "backward": {"rev-vdW-DF2_zero_point_change_to_the_top_eV": 0.03, "rev-vdW-DF2_prefactor_over_the_top_at_300_°C_per_s": "6.7e+13", "log10_rate_constant_per_s": {"rev-vdW-DF2": [-16.6, -11.2, -7.4], "r²SCAN+rVV10": [-18.9, -13.2, -9.1], "optB88-vdW": [-14.8, -9.8, -6.2], "RPBE": [-13.7, -8.8, -5.4], "range": [5.2, 4.4, 3.7], "range_without_RPBE": [4.1, 3.4, 2.9]}}, "from_the_gas": {"about": "Of an ideal gas that is trapped at every collision, and then either leaves or takes this step, on 15 sites a nm². It assumes a free way to where the path begins, which may be a ready hole in the layer, so the real chance may be orders of magnitude lower.", "collisions_per_site_and_s_at_10_Pa": [14000.0, 13000.0, 12000.0], "log10_chance_per_collision_if_the_way_in_is_free": {"rev-vdW-DF2": [-12.2, -10.5, -9.2], "r²SCAN+rVV10": [-11.7, -10.1, -8.9], "optB88-vdW": [-11.0, -9.5, -8.4], "RPBE": [-20.8, -17.6, -15.3], "range": [9.8, 8.1, 6.9], "range_without_RPBE": [1.2, 1.0, 0.8]}}}, "in_rev-vdW-DF2": {"apart": {"CH3OH*": "O to 1 Ru", "CH3*": "C to 3 Ru", "OH*": "O to 3 Ru"}, "along_the_path": {"before": {"eV_against_the_top_on_the_structures_mesh": -1.77, "parting_C1–O5_Å": 1.45, "bonded": "O to 1 Ru"}, "top": {"eV_against_the_top_on_the_structures_mesh": 0.0, "parting_C1–O5_Å": 2.15, "bonded": "O to 2 Ru"}, "after": {"eV_against_the_top_on_the_structures_mesh": -2.14, "parting_C1–O5_Å": 2.94, "bonded": "C to 3 Ru; H to 1 Ru; O to 2 Ru"}}, "at_the_top": {"bonds_to_the_slab_Å": {"O5–Ru(s)": [2.16, 2.21]}, "own_bonds_Å": {"C1–H2": 1.09, "C1–H3": 1.09, "C1–H4": 1.09, "O5–H6": 0.98}, "bader_charge_e": -0.17, "bader_charges_e": {"C1": -0.0, "H2": 0.1, "H3": 0.1, "H4": 0.06, "O5": -0.96, "H6": 0.54}, "work_function_eV": {"the_layer_alone": 5.59, "with_it": 5.38}, "moment_of_the_cell_μB": 0.21, "wavenumbers_cm-1": "455i 91 102 124 156 177 343 542 601 651 779 979 1352 1368 3017 3182 3201 3462", "to_the_nearest_spectators_Å": ["O5–F(l) 2.91", "C1–O(l) 2.91"], "structure_Å": "C1 0.00 0.00 2.89; H2 -0.71 0.55 3.50; H3 0.80 0.58 2.44; H4 0.20 -1.05 3.12; O5 -1.72 -0.33 1.64; H6 -1.84 -1.23 2.04; Ru(s) -3.05 -0.01 -0.09; Ru(s) -0.39 -0.08 -0.04; F(l) -4.02 0.86 2.98; O(l) -0.45 2.59 1.64"}}, "notes": ["Some of the clean face's values are from a cell of another width."], "run_times": ["a search for a fragment's layers with the learned potential PET-MAD (212 atoms): 6,185 s on 16 vCPUs (AMD EPYC).", "anneals by molecular dynamics, and relaxations with a learned potential, and not DFT (128 atoms): 89 s on one shared H100.", "relaxations with a learned potential, and not DFT (128 atoms): 2 s on one shared H100.", "rev-vdW-DF2 relaxation of a slab in our DFT code, 4 runs (128 atoms): 179 to 399 s each on 16 vCPUs (AMD EPYC, Intel Xeon).", "a run of our DFT code that needed more memory (128 atoms): 363 s on 16 vCPUs (AMD EPYC).", "rev-vdW-DF2 single point on a slab in our DFT code, with a search for lower electronic states (128 atoms): 447 s on 32 vCPUs (AMD EPYC).", "a search for a fragment's poses with the learned potential PET-MAD (106 atoms): 218 s on 16 vCPUs (AMD EPYC).", "a search for a step's saddles with the learned potential PET-MAD, 2 runs (106 to 134 atoms): 4,995 to 7,180 s each on 16 vCPUs (Intel Xeon).", "a search for a fragment's poses among spectators with the learned potential PET-MAD (134 atoms): 1,122 s on 16 vCPUs (Intel Xeon).", "rev-vdW-DF2 search for a saddle and its ends in our DFT code, with the learned potential PET-MAD choosing the steps (134 atoms): 1,594 s on 16 vCPUs (AMD EPYC).", "rev-vdW-DF2 single point on a slab in our DFT code, with a search for lower electronic states, 3 runs (128 to 134 atoms): 69 to 1,384 s each on 16 vCPUs (AMD EPYC).", "r²SCAN+rVV10 single point on a slab in our DFT code, with a search for lower electronic states (128 atoms): 574 s on 16 vCPUs (Intel Xeon).", "optB88-vdW single point on a slab in our DFT code, with a search for lower electronic states (128 atoms): 141 s on 16 vCPUs (AMD EPYC).", "RPBE single point on a slab in our DFT code, with a search for lower electronic states (128 atoms): 119 s on 16 vCPUs (AMD EPYC).", "r²SCAN+rVV10 single point on a slab in our DFT code, with a search for lower electronic states (134 atoms): 657 s on 32 vCPUs (AMD EPYC).", "optB88-vdW single point on a slab in our DFT code, with a search for lower electronic states (134 atoms): 544 s on 32 vCPUs (AMD EPYC).", "RPBE single point on a slab in our DFT code, with a search for lower electronic states (134 atoms): 467 s on 32 vCPUs (AMD EPYC).", "rev-vdW-DF2 force constants of an adsorbate by finite differences in our DFT code (134 atoms): 1,769 s on 16 vCPUs (Intel Xeon)."]}